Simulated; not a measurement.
{"formula": "TlAc(PO4)2", "space_group": "R-3", "property": "relaxed structure and formation energy", "method": {"name": "r²SCAN", "program": "our DFT code", "known_error": "On oxides and halides in our tests, it missed measured formation enthalpies by 0.07 eV per atom and volumes by 1% on average."}, "notes": ["A learned potential took the relaxation's first steps, and DFT finished it. No distortion of lower symmetry was looked for, except any that an order of spins or orbitals brings, so the crystal may be unstable against one.", "The values with spin–orbit coupling rest on a further run, with no atom moved. All the others leave it out. In our tests on six compounds, our DFT code and VASP differed by 0.01 eV per atom on average in the coupling's effect on the formation energy.", "The hull is built from a list of measured and predicted phases of these elements, in the same method. Most of those were relaxed by a learned potential and then loosely by DFT, which in a few left the potential's cell as it was.", "Without spin–orbit coupling, which lowers free atoms of Tl, Pb, Bi and Po, the cohesive energy is too high.", "A label such as O1 counts that element's sites, in the structure's order.", "The formation energy is relative to hcp Tl, fcc Ac, black P (measured enthalpies usually start from red P or else from white P, which lies higher) and O₂ molecules.", "Our list of phases has no other structure of this formula, so none was compared.", "Actinium has no stable isotope, so this crystal is radioactive.", "The gap in r²SCAN is typically 20 to 30% too narrow, by our tests."], "values": {"formation_energy_eV_per_atom": -2.517, "energy_above_hull_meV_per_atom": 32, "cohesive_energy_eV_per_atom": 5.44, "band_gap_eV": 3.41, "gap_is_direct": false, "least_direct_gap_eV": 3.54, "density_g_per_cm3": 6.83, "volume_Å3_per_atom": 12.6, "magnetic_order": "none", "formation_energy_with_spin_orbit_eV_per_atom": -2.504, "band_gap_with_spin_orbit_eV": 3.42, "least_direct_gap_with_spin_orbit_eV": 3.49, "dimensions_of_bonding": 3, "is_polar": false, "nearest_neighbours_Å": {"P–O": 1.54, "Tl–O": 2.25, "Ac–O": 2.8}, "neighbours": {"Tl": "6 O at 2.25 Å [TlO₆ octahedron]", "Ac": "12 O (6 at 2.80 and 6 at 2.85 Å) [AcO₁₂ cuboctahedron]", "P": "4 O at 1.54 Å", "O1": "1 P at 1.54 Å and 3 Ac at 2.85 Å", "O2": "1 P at 1.54 Å, 1 Tl at 2.25 Å (P–O–Tl 124°) and 1 Ac at 2.80 Å"}, "lowest_mixture_of_other_formulas": [{"formula": "AcPO4", "space_group": "P2_1/c", "share_of_atoms": 0.5, "formation_energy_eV_per_atom": -3.333, "structure_is_by_analogy": true}, {"formula": "TlPO4", "space_group": "Cmcm", "share_of_atoms": 0.5, "formation_energy_eV_per_atom": -1.764, "structure_is_from": "the Materials Project"}], "energy_above_that_mixture_meV_per_atom": 32}, "structure": {"cell": {"a": 4.914, "c": 21.681}, "sites": [["Tl", "3a", 0, 0, 0], ["Ac", "3b", 0, 0, 0.5], ["P", "6c", 0, 0, 0.2497], ["O", "6c", 0, 0, 0.1786], ["O", "18f", 0.0185, 0.3086, 0.2704]], "relaxed_in": "r²SCAN", "before_relaxation": {"source": "a calculated one from the Alexandria database", "space_group": "R-3", "cell": {"a": 4.959, "c": 21.98}, "sites": [["Tl", "3a", 0, 0, 0], ["Ac", "3b", 0, 0, 0.5], ["P", "6c", 0, 0, 0.2492], ["O", "6c", 0, 0, 0.1786], ["O", "18f", 0.0189, 0.3088, 0.2698]]}}, "notes_on_the_results": {"notes": ["Through its 6 O, Tl shares corners with 6 Ac and 6 P. Through its 12 O, Ac shares edges with 6 Ac and 6 P, and corners with 6 Tl. Through its 4 O, P shares edges with 3 Ac, and corners with 3 Tl.", "No moments survive from a start with parallel spins.", "The band gap is indirect, from a point near k = (0.15, 0.42, 0.9) to Γ. The least direct gap lies at Γ. Here k is in the reciprocal axes of the conventional cell."]}, "run_times": {"relaxation_and_ground_state": ["The learned potential PET-MAD, first guess at the structure, which DFT may not use (12 atoms): 20 s on 4 vCPUs (Intel Xeon).", "Our DFT code, r²SCAN single point, 3 runs (12 atoms): from 8 s (49 k-points) to 21 s (81 k-points, spin-polarised) on 4 vCPUs (Intel Xeon), summing to 49 s.", "Our DFT code, r²SCAN relaxation (12 atoms, 81 k-points, 6 steps): 36 s on 4 vCPUs (Intel Xeon).", "Our DFT code, r²SCAN single point with band energies, 2 runs (12 atoms, 81 k-points): 10 s (bands at 22 k-points) and 13 s (bands at 68 k-points) on 4 vCPUs (Intel Xeon).", "Our DFT code, r²SCAN+SOC single point with band energies (12 atoms, 49 k-points, bands at 8 k-points): 12 s on 16 vCPUs (Intel Xeon).", "Together these used 12 vCPU-minutes."]}}